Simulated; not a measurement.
{"formula": "Y3PdGa12", "space_group": "P4/mmm", "property": "electric field gradients and quadrupole couplings", "method": {"name": "r²SCAN", "program": "dft", "known_error": "In our tests on 74 crystals, 83 quadrupole couplings of various elements lay typically 10% from the measured ones, and within 25% four times in five, though small ones can be far off."}, "notes": ["The gradients are for atoms at rest. Vzz is the tensor's principal value of largest size. A coupling is the size of eQVzz/h, for the isotope's tabulated quadrupole moment Q (Stone, IAEA, INDC(NDS)-0833, 2021). A site's number counts its element's sites in the structure's order."], "caution": "Some of these results are doubtful; see the notes after them.", "structure": {"cell": {"a": 4.188, "c": 16.8}, "sites": [["Y", "1a", 0, 0, 0], ["Y", "2g", 0, 0, 0.2619], ["Pd", "1b", 0, 0, 0.5], ["Ga", "1c", 0.5, 0.5, 0], ["Ga", "1d", 0.5, 0.5, 0.5], ["Ga", "2h", 0.5, 0.5, 0.2427], ["Ga", "4i", 0, 0.5, 0.1296], ["Ga", "4i", 0, 0.5, 0.3945]], "relaxed_in": "r²SCAN", "starting_structure": "a calculated one from the Alexandria database"}, "values": {"sites": {"Y1": {"Vzz_1e21_V_per_m2": 0.58, "asymmetry": 0.0}, "Y2": {"Vzz_1e21_V_per_m2": 1.82, "asymmetry": 0.0}, "Pd": {"Vzz_1e21_V_per_m2": null}, "Ga1": {"Vzz_1e21_V_per_m2": 7.77, "asymmetry": 0.0, "Vzz_axis": "along c", "isotope": "69Ga", "quadrupole_coupling_size_MHz": 32.1, "highest_NQR_line_MHz": 16.1}, "Ga2": {"Vzz_1e21_V_per_m2": -4.85, "asymmetry": 0.0, "Vzz_axis": "along c", "isotope": "69Ga", "quadrupole_coupling_size_MHz": 20.0, "highest_NQR_line_MHz": 10.0}, "Ga3": {"Vzz_1e21_V_per_m2": 7.26, "asymmetry": 0.0, "Vzz_axis": "along c", "isotope": "69Ga", "quadrupole_coupling_size_MHz": 30.0, "highest_NQR_line_MHz": 15.0}, "Ga4": {"Vzz_1e21_V_per_m2": 5.71, "asymmetry": 0.53, "Vzz_axis": "at right angles to c", "isotope": "69Ga", "quadrupole_coupling_size_MHz": 23.6, "highest_NQR_line_MHz": 12.3}, "Ga5": {"Vzz_1e21_V_per_m2": 3.9, "asymmetry": 0.26, "Vzz_axis": "at right angles to c", "isotope": "69Ga", "quadrupole_coupling_size_MHz": 16.1, "highest_NQR_line_MHz": 8.14}}}, "ground_state": {"method": "r²SCAN", "program": "dft", "energy_above_hull_meV_per_atom": 102, "magnetic_order": "none"}, "notes_on_the_results": {"notes": ["In 10²¹ V/m², Vzz comes out as +0.47 (asymmetry 0.00) at Pd. That isn't given as a value, since it changes much with the k-points.", "By Löwdin's projections, Ga1's p orbital along the axis of Vzz holds 0.53 electrons, and the two across it 0.71 each on average; Ga3's p orbital along the axis of Vzz holds 0.56 electrons, and the two across it 0.72 each on average; Ga4's p orbital along the axis of Vzz holds 0.58 electrons, and the two across it 0.73 each on average. These counts move charge from anions to cations, so they compare only between sites with like neighbours, and to about 0.03 electron. In our tests an imbalance of under 0.2 electron followed the gradient poorly.", "At Y1 and Y2, a coarser mesh of k-points may change the gradient by up to a quarter, or by 0.04 × 10²¹ V/m² where it is small."]}, "run_times": {"this_property": ["r²SCAN single point with electric field gradients (16 atoms, 676 k-points): 25 s on 16 vCPUs (Intel Xeon).", "r²SCAN single point with electric field gradients (16 atoms, 288 k-points): 23 s on 4 vCPUs (AMD EPYC).", "r²SCAN single point (16 atoms, 288 k-points): 28 s on 4 vCPUs (AMD EPYC).", "Together these used 10 vCPU-minutes."]}}